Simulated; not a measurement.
{"material": "amorphous Ti₀.₉Hf₀.₁O₂ on monolayer MoS₂", "family": "amorphous insulators on monolayer channels", "design": {"channel": "MoS2", "host": "Ti", "guest": "Hf", "share": 0.1, "nitrogen": 0}, "what": "one periodic stack of amorphous Ti₀.₉Hf₀.₁O₂ and monolayer MoS₂, with two interfaces", "formula": "Hf4Mo12Ti34H8O80S24", "method": "A stack is periodic, with one perfect trigonal prismatic sheet of 12 formula units between the two faces of a film of the insulator. The film was melted and quenched alone by the learned potential PET-MAD, with every mass set to 25 u, and four hydrogens on each face, which extra anions balance (two H₂O in an oxide). Restraints kept it within 21 Å, the anions apart, and each hydrogen on an anion near its face. That potential, with D3's dispersion, laid the sheet on the film and set the stack's height. Then r²SCAN+rVV10 relaxed its atoms for up to about eight steps at Γ, and r²SCAN at one other k-point lined up the sheet and the film's middle by the potentials at their atoms. The insulator's edges are medians over 6 cells of the glass alone, which PET-MAD quenched and r²SCAN relaxed. They are from PBE0 with 1/ε∞ of exact exchange, in one snapshot of PET-MAD's zero-point and 300 K vibrations. The sheet is cut from the 2H crystal, as r²SCAN+rVV10 relaxes that. Its edges are the free sheet's in HSE06, each moved as spin–orbit coupling moves r²SCAN's. The code is our DFT code, but for the crystal, the spin–orbit shifts and the glass's ε∞, which are VASP's.", "check_against_measurements": {"summary": "This method failed its check, against 20 barriers for holes by photoemission on MoS₂ and WS₂ of one or more layers. A change of insulator was 1.31 eV off (root mean square), where 0.5 was allowed and predicting no change gives 1.28. The values were 1.0 eV off, and the worst, one each of TiO₂ and ZnO, 2.5 eV. Three changes of channel on silica were 0.95 eV off, against 0.57. Six conduction edges by internal photoemission were from 0.4 eV too low to 1.4 eV too high. These figures are from before hydrogen was tethered to the anions in the melt. The channel's gap, which the barrier for electrons subtracts, is unchecked, as are the density, the permittivity and the bonds.", "properties": {}}, "caveats": ["The barriers rest on the dipoles of the film's faces, which the potential and the assumed amount of hydrogen set, and the standard errors leave that out. The potential feels no long-range field, and nothing keeps a film unpolarised. So a stack's barriers are for the film's middle, between faces whose own can differ by 2 eV. An insulator that is grown on a sheet may meet it quite differently, and its screening of the sheet's gap isn't included.", "A stack has a gap if r²SCAN gives it over 0.3 eV at its one k-point. The others are averaged in, and the mean is unsound if they are the majority.", "By our own rule, a cell is partly crystallised if its cations' strongest Bragg peak is over half a perfect crystal's. Glassy ones have 0.15 to 0.4 of it, and some lie between.", "The hybrid's gaps of these glasses can miss those of real films by about 2 eV either way. Silica's is 9.9 eV against a measured 8.9 (Afanas'ev and Stesmans, 2000).", "The quick quench leaves defects in some films, such as molecules of water, or silicon with under four anions."], "against_photoemission": "This very pair wasn't compared. In the check's TiO₂ on monolayer MoS₂, the barrier for holes is within 0.1 eV of one group's measured value. In the check's TiO₂ on multilayer MoS₂, the barrier for holes is 2.49 eV above one group's measured value. Those two groups' measurements conflict by about 2.5 eV, once the calculated change with thickness is allowed for. This design may miss by another amount.", "this_stack": {"electron_barrier_ev": 0.856, "hole_barrier_ev": 1.726, "r2scan_gap_at_one_k_point_ev": 2.1}, "mean_of_all_stacks": {"electron_barrier_ev": 0.544, "hole_barrier_ev": 2.038, "percent_with_a_gap": 100.0}, "partly_crystallised": false, "strongest_bragg_peak_of_the_cations": 0.256, "closest_pair_across_without_hydrogen": {"atoms": "S–O", "angstrom": 2.88}, "hydrogens_on_no_anion": 0, "oxygens_with_two_or_more_hydrogens": 2, "quench_ps": 14.1, "structure_from_learned_potential": {"lattice_angstrom": [[11.0, 0.0, 0.0], [-5.5, 9.526, 0.0], [0.0, 0.0, 24.386]], "sites_fractional": [["Mo", 0.1691, 0.635, 0.0673], ["S", 0.8359, 0.3021, 0.0027], ["S", 0.8354, 0.3014, 0.1303], ["Mo", 0.3352, 0.9687, 0.0668], ["S", 0.0021, 0.637, 0.0047], ["S", 0.0014, 0.6347, 0.1309], ["Mo", 0.1683, 0.1355, 0.0665], ["S", 0.837, 0.8022, 0.0033], ["S", 0.8338, 0.8021, 0.1307], ["Mo", 0.334, 0.4671, 0.0656], ["S", 0.0022, 0.1359, 0.0028], ["S", 0.0019, 0.1358, 0.1301], ["Mo", 0.5016, 0.8013, 0.066], ["S", 0.1676, 0.4689, 0.0028], ["S", 0.1692, 0.4681, 0.1304], ["Mo", 0.5011, 0.301, 0.066], ["S", 0.1682, 0.9683, 0.0036], ["S", 0.1704, 0.9709, 0.1307], ["Mo", 0.6689, 0.6341, 0.066], ["S", 0.334, 0.3005, 0.0022], ["S", 0.3351, 0.3025, 0.1301], ["Mo", 0.8357, 0.9691, 0.0664], ["S", 0.5023, 0.635, 0.0019], ["S", 0.5009, 0.6324, 0.1284], ["Mo", 0.6687, 0.1353, 0.0663], ["S", 0.334, 0.8018, 0.0029], ["S", 0.3366, 0.8028, 0.1305], ["Mo", 0.8348, 0.4672, 0.0666], ["S", 0.5011, 0.1339, 0.0026], ["S", 0.5021, 0.1357, 0.1302], ["Mo", 0.0024, 0.8033, 0.0677], ["S", 0.6692, 0.468, 0.0024], ["S", 0.6681, 0.467, 0.1294], ["Mo", 0.0022, 0.3021, 0.0665], ["S", 0.6687, 0.9689, 0.0025], ["S", 0.6681, 0.9682, 0.1295], ["Ti", 0.5716, 0.632, 0.5951], ["O", 0.6855, 0.0597, 0.2538], ["O", 0.7993, 0.9175, 0.8916], ["Ti", 0.4776, 0.0988, 0.4332], ["Ti", 0.9771, 0.5215, 0.8248], ["O", 0.02, 0.2255, 0.2665], ["Ti", 0.298, 0.5417, 0.6653], ["Ti", 0.5479, 0.1377, 0.7151], ["O", 0.193, 0.8694, 0.4683], ["O", 0.4332, 0.9521, 0.7476], ["Ti", 0.3198, 0.6907, 0.5521], ["O", 0.0361, 0.898, 0.2577], ["Ti", 0.7725, 0.9036, 0.8181], ["O", 0.7034, 0.5815, 0.472], ["O", 0.495, 0.295, 0.5951], ["O", 0.6798, 0.794, 0.5411], ["Ti", 0.4454, 0.1129, 0.5794], ["O", 0.9999, 0.8353, 0.6022], ["O", 0.7036, 0.5344, 0.594], ["O", 0.1161, 0.5156, 0.2738], ["O", 0.7875, 0.7861, 0.3073], ["O", 0.4653, 0.8177, 0.508], ["O", 0.3108, 0.7397, 0.8256], ["O", 0.4726, 0.176, 0.5042], ["O", 0.9566, 0.2982, 0.4677], ["O", 0.9858, 0.3791, 0.7939], ["O", 0.0894, 0.0603, 0.6733], ["O", 0.5004, 0.2792, 0.7209], ["O", 0.4384, 0.6858, 0.6093], ["O", 0.2429, 0.2823, 0.3521], ["O", 0.8081, 0.0755, 0.3554], ["O", 0.9211, 0.2151, 0.6853], ["O", 0.1111, 0.1046, 0.455], ["O", 0.3136, 0.1035, 0.412], ["O", 0.8993, 0.464, 0.4097], ["Ti", 0.2826, 0.2556, 0.4195], ["Ti", 0.0385, 0.2006, 0.4976], ["O", 0.9646, 0.569, 0.629], ["O", 0.9372, 0.6256, 0.3076], ["O", 0.185, 0.5235, 0.6037], ["O", 0.3455, 0.843, 0.2859], ["O", 0.6027, 0.0899, 0.5771], ["O", 0.2382, 0.7834, 0.5745], ["O", 0.3792, 0.5892, 0.424], ["O", 0.9019, 0.3136, 0.5835], ["O", 0.3864, 0.0667, 0.6546], ["O", 0.0837, 0.5794, 0.8879], ["Ti", 0.8742, 0.91, 0.6776], ["Hf", 0.5523, 0.6262, 0.2842], ["O", 0.7518, 0.9018, 0.727], ["O", 0.8584, 0.0301, 0.5091], ["Ti", 0.7809, 0.2807, 0.4476], ["O", 0.9766, 0.6271, 0.5233], ["O", 0.6824, 0.2772, 0.6594], ["O", 0.6957, 0.1844, 0.7645], ["O", 0.6649, 0.8146, 0.4311], ["Ti", 0.7465, 0.175, 0.6263], ["Ti", 0.0652, 0.2066, 0.6413], ["O", 0.0493, 0.6785, 0.7787], ["Ti", 0.648, 0.9165, 0.4887], ["O", 0.5769, 0.8156, 0.3283], ["Ti", 0.7633, 0.8952, 0.3647], ["Ti", 0.5305, 0.8862, 0.2701], ["Ti", 0.9857, 0.4974, 0.3323], ["O", 0.2429, 0.0143, 0.5703], ["O", 0.4266, 0.9336, 0.3964], ["O", 0.1708, 0.6488, 0.3773], ["Ti", 0.1738, 0.3665, 0.303], ["O", 0.4619, 0.3852, 0.4467], ["Ti", 0.9479, 0.7858, 0.3324], ["O", 0.2174, 0.3508, 0.6716], ["O", 0.9441, 0.724, 0.4094], ["Ti", 0.8651, 0.897, 0.557], ["Ti", 0.0932, 0.9375, 0.4284], ["Ti", 0.5768, 0.4018, 0.6654], ["O", 0.8929, 0.0895, 0.8004], ["Hf", 0.2466, 0.7487, 0.7401], ["Ti", 0.8601, 0.6502, 0.6387], ["O", 0.8799, 0.0235, 0.6162], ["O", 0.757, 0.7653, 0.6309], ["O", 0.2072, 0.3471, 0.4646], ["O", 0.747, 0.5397, 0.7022], ["O", 0.4249, 0.7215, 0.7144], ["O", 0.1815, 0.8312, 0.6854], ["O", 0.1659, 0.5665, 0.5073], ["O", 0.8422, 0.3379, 0.3044], ["Ti", 0.8436, 0.1767, 0.292], ["Ti", 0.8737, 0.2154, 0.7593], ["O", 0.1768, 0.5603, 0.709], ["Ti", 0.113, 0.8296, 0.5347], ["O", 0.1477, 0.8942, 0.3524], ["O", 0.6359, 0.5369, 0.2416], ["O", 0.629, 0.0271, 0.6774], ["Ti", 0.5669, 0.8879, 0.7332], ["Hf", 0.572, 0.3967, 0.5186], ["O", 0.5921, 0.8641, 0.8084], ["O", 0.6235, 0.2401, 0.4015], ["O", 0.811, 0.5055, 0.8165], ["Ti", 0.5425, 0.5883, 0.4298], ["O", 0.0754, 0.3855, 0.3626], ["O", 0.9441, 0.9333, 0.3819], ["Ti", 0.1888, 0.9694, 0.6459], ["O", 0.752, 0.3822, 0.4983], ["O", 0.4851, 0.5188, 0.5391], ["O", 0.4934, 0.5122, 0.6592], ["O", 0.1032, 0.2231, 0.5675], ["O", 0.5815, 0.5761, 0.3625], ["Ti", 0.0186, 0.4975, 0.5729], ["O", 0.5325, 0.7586, 0.228], ["O", 0.976, 0.87, 0.5018], ["O", 0.3484, 0.4894, 0.2774], ["Ti", 0.869, 0.5846, 0.4593], ["Ti", 0.2757, 0.83, 0.355], ["O", 0.9306, 0.7863, 0.7051], ["Hf", 0.1724, 0.4975, 0.4322], ["Ti", 0.8547, 0.6519, 0.7646], ["O", 0.66, 0.0836, 0.4653], ["O", 0.8044, 0.7538, 0.8036], ["H", 0.7192, 0.5332, 0.2503], ["H", 0.9769, 0.8753, 0.2257], ["H", 0.127, 0.9148, 0.246], ["H", 0.1974, 0.6064, 0.2664], ["H", 0.2517, 0.691, 0.8574], ["H", 0.0655, 0.6148, 0.9213], ["H", 0.4121, 0.7795, 0.8322], ["H", 0.8486, 0.0041, 0.9117]]}, "structure_after_r2scan": {"lattice_angstrom": [[11.0, 0.0, 0.0], [-5.5, 9.526, 0.0], [0.0, 0.0, 24.386]], "sites_fractional": [["Mo", 0.1737, 0.5951, 0.0713], ["S", 0.8403, 0.2623, 0.0066], ["S", 0.8398, 0.2612, 0.1351], ["Mo", 0.3402, 0.9282, 0.0707], ["S", 0.0062, 0.596, 0.0085], ["S", 0.0063, 0.5949, 0.1355], ["Mo", 0.1736, 0.0955, 0.0706], ["S", 0.8403, 0.7613, 0.0067], ["S", 0.839, 0.7626, 0.1351], ["Mo", 0.3396, 0.428, 0.0704], ["S", 0.0071, 0.0962, 0.0065], ["S", 0.0063, 0.0949, 0.1345], ["Mo", 0.5068, 0.7616, 0.0702], ["S", 0.1729, 0.4291, 0.0068], ["S", 0.1737, 0.4281, 0.1351], ["Mo", 0.5064, 0.2616, 0.0707], ["S", 0.1729, 0.928, 0.0069], ["S", 0.1748, 0.9297, 0.1349], ["Mo", 0.6732, 0.5944, 0.0707], ["S", 0.3401, 0.2616, 0.0064], ["S", 0.3399, 0.2621, 0.1348], ["Mo", 0.8398, 0.9287, 0.07], ["S", 0.507, 0.5946, 0.0063], ["S", 0.506, 0.5941, 0.1338], ["Mo", 0.6736, 0.0954, 0.0704], ["S", 0.3392, 0.7612, 0.0066], ["S", 0.341, 0.762, 0.1347], ["Mo", 0.8392, 0.4276, 0.0711], ["S", 0.5064, 0.0949, 0.0066], ["S", 0.507, 0.0949, 0.1348], ["Mo", 0.0065, 0.7627, 0.0715], ["S", 0.6733, 0.428, 0.0067], ["S", 0.6728, 0.4275, 0.1347], ["Mo", 0.0067, 0.2623, 0.0708], ["S", 0.6727, 0.9287, 0.0062], ["S", 0.6742, 0.929, 0.1335], ["Ti", 0.5714, 0.6448, 0.5939], ["O", 0.6828, 0.0654, 0.2515], ["O", 0.8049, 0.931, 0.8904], ["Ti", 0.4755, 0.1105, 0.4313], ["Ti", 0.9769, 0.535, 0.8237], ["O", 0.016, 0.2354, 0.265], ["Ti", 0.2977, 0.5536, 0.6643], ["Ti", 0.5485, 0.1495, 0.7134], ["O", 0.1897, 0.8801, 0.4673], ["O", 0.4344, 0.9647, 0.746], ["Ti", 0.3176, 0.701, 0.5512], ["O", 0.0284, 0.9116, 0.2569], ["Ti", 0.7748, 0.9189, 0.8173], ["O", 0.7022, 0.5947, 0.4713], ["O", 0.492, 0.3069, 0.5934], ["O", 0.6766, 0.8073, 0.5402], ["Ti", 0.4463, 0.1243, 0.5778], ["O", 0.0007, 0.8481, 0.602], ["O", 0.7016, 0.5467, 0.5925], ["O", 0.1118, 0.5246, 0.2724], ["O", 0.7841, 0.799, 0.3063], ["O", 0.4616, 0.8313, 0.5075], ["O", 0.3093, 0.7501, 0.8243], ["O", 0.4718, 0.1877, 0.5029], ["O", 0.9512, 0.3091, 0.4668], ["O", 0.9875, 0.3942, 0.7916], ["O", 0.091, 0.0738, 0.6717], ["O", 0.5007, 0.2907, 0.7194], ["O", 0.4368, 0.6977, 0.6087], ["O", 0.2382, 0.2905, 0.351], ["O", 0.8066, 0.0869, 0.3542], ["O", 0.9206, 0.2269, 0.6836], ["O", 0.1085, 0.1161, 0.4543], ["O", 0.3096, 0.1137, 0.4117], ["O", 0.8967, 0.4757, 0.4078], ["Ti", 0.2798, 0.2673, 0.4184], ["Ti", 0.0373, 0.2145, 0.496], ["O", 0.964, 0.5807, 0.6274], ["O", 0.9344, 0.6376, 0.3071], ["O", 0.1838, 0.5305, 0.6018], ["O", 0.3425, 0.8519, 0.2828], ["O", 0.603, 0.0995, 0.5746], ["O", 0.23, 0.7876, 0.5741], ["O", 0.3783, 0.603, 0.4238], ["O", 0.9019, 0.3246, 0.5826], ["O", 0.3888, 0.0781, 0.6526], ["O", 0.086, 0.5967, 0.8861], ["Ti", 0.8761, 0.9225, 0.6764], ["Hf", 0.5513, 0.6342, 0.2839], ["O", 0.7525, 0.9146, 0.7252], ["O", 0.8553, 0.0432, 0.5085], ["Ti", 0.7782, 0.2929, 0.4456], ["O", 0.9751, 0.6392, 0.5215], ["O", 0.6806, 0.2885, 0.6563], ["O", 0.697, 0.1972, 0.7624], ["O", 0.661, 0.8283, 0.431], ["Ti", 0.7454, 0.1855, 0.6245], ["Ti", 0.0658, 0.2208, 0.6395], ["O", 0.0484, 0.6892, 0.7768], ["Ti", 0.6453, 0.9306, 0.4885], ["O", 0.571, 0.8226, 0.3285], ["Ti", 0.7585, 0.9056, 0.3639], ["Ti", 0.5281, 0.893, 0.2694], ["Ti", 0.981, 0.5073, 0.3309], ["O", 0.2438, 0.0238, 0.569], ["O", 0.4224, 0.9465, 0.3929], ["O", 0.1678, 0.6611, 0.3752], ["Ti", 0.1698, 0.3767, 0.3023], ["O", 0.4588, 0.397, 0.4462], ["Ti", 0.9453, 0.7985, 0.3312], ["O", 0.2168, 0.3626, 0.6717], ["O", 0.944, 0.7357, 0.408], ["Ti", 0.8631, 0.9098, 0.5556], ["Ti", 0.0926, 0.9498, 0.427], ["Ti", 0.5754, 0.4122, 0.6634], ["O", 0.895, 0.1031, 0.7982], ["Hf", 0.2473, 0.7611, 0.7392], ["Ti", 0.8589, 0.6615, 0.6376], ["O", 0.882, 0.0356, 0.6149], ["O", 0.7575, 0.778, 0.6294], ["O", 0.202, 0.3588, 0.4618], ["O", 0.7461, 0.5511, 0.7006], ["O", 0.4253, 0.7318, 0.7144], ["O", 0.1833, 0.8454, 0.6849], ["O", 0.1644, 0.5776, 0.5059], ["O", 0.8386, 0.3467, 0.3029], ["Ti", 0.8397, 0.1853, 0.2898], ["Ti", 0.8753, 0.2295, 0.7575], ["O", 0.1751, 0.5749, 0.706], ["Ti", 0.1101, 0.8406, 0.5342], ["O", 0.1456, 0.9085, 0.3506], ["O", 0.634, 0.5404, 0.2441], ["O", 0.6293, 0.0384, 0.6757], ["Ti", 0.5674, 0.8995, 0.7323], ["Hf", 0.5702, 0.4088, 0.5174], ["O", 0.5947, 0.879, 0.8075], ["O", 0.6198, 0.2533, 0.3995], ["O", 0.8104, 0.5178, 0.815], ["Ti", 0.5418, 0.6015, 0.4302], ["O", 0.073, 0.397, 0.362], ["O", 0.9391, 0.9417, 0.3817], ["Ti", 0.189, 0.9816, 0.6449], ["O", 0.7502, 0.3949, 0.4967], ["O", 0.485, 0.5333, 0.5372], ["O", 0.4927, 0.5231, 0.6572], ["O", 0.1039, 0.236, 0.5658], ["O", 0.5821, 0.5896, 0.3632], ["Ti", 0.0187, 0.5094, 0.5715], ["O", 0.5302, 0.7635, 0.2282], ["O", 0.9733, 0.8819, 0.5013], ["O", 0.3459, 0.5009, 0.2791], ["Ti", 0.8675, 0.5963, 0.458], ["Ti", 0.2721, 0.842, 0.3514], ["O", 0.9315, 0.7975, 0.7035], ["Hf", 0.1732, 0.5145, 0.4302], ["Ti", 0.8536, 0.6638, 0.7631], ["O", 0.6559, 0.0957, 0.4625], ["O", 0.8049, 0.7671, 0.8016], ["H", 0.7156, 0.5325, 0.2517], ["H", 0.964, 0.8891, 0.2265], ["H", 0.1176, 0.9293, 0.2424], ["H", 0.1932, 0.615, 0.2644], ["H", 0.2491, 0.7047, 0.8566], ["H", 0.0655, 0.6136, 0.9231], ["H", 0.4102, 0.7909, 0.8317], ["H", 0.8771, 0.0067, 0.9115]]}, "definitions": "The barrier for holes is the channel's valence edge less the insulator's, and that for electrons is the insulator's conduction edge less the channel's. By our own rule, the glass's valence edge passes over one filled level for every 20 anions, which in oxides usually puts it 0.2 to 0.7 eV under the highest, and with nitrogen can put it further. Its conduction edge passes over up to as many empty levels that are spread over fewer than ten atoms.", "run_times": ["r²SCAN and HSE06 on the channel in our DFT code, 2 runs (3 to 12 atoms): 8 to 30 s each on 16 vCPUs (AMD EPYC, Intel Xeon).", "melt, quench and vibrations of the glass with PET-MAD, 6 runs (102 atoms): 2,514 to 2,715 s each on 4 vCPUs (AMD EPYC).", "r²SCAN relaxation of the glass in our DFT code, 6 runs (102 atoms): 183 to 696 s each on 16 vCPUs (AMD EPYC, Intel Xeon).", "levels of the glass in our DFT code, once with HSE06 and twice with dielectric-dependent PBE0, 6 runs (102 atoms): 294 to 531 s each on 16 vCPUs (AMD EPYC, Intel Xeon).", "melt and quench of the film with PET-MAD, 16 runs (126 atoms): 794 to 2,657 s each on 4 vCPUs (AMD EPYC, Intel Xeon).", "relaxation of the sheet on the film with PET-MAD and D3, 16 runs (162 atoms): 258 to 628 s each on 4 vCPUs (AMD EPYC, Intel Xeon).", "r²SCAN+rVV10 relaxation of the stack in our DFT code, 16 runs (162 atoms): 73 to 143 s each on 16 vCPUs (AMD EPYC, Intel Xeon)."]}